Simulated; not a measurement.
{"formula": "Cs2LiLuCl6", "space_group": "Fm-3m", "property": "quasiparticle band gap", "method": {"name": "G₀W₀ from r²SCAN, without phonons or spin–orbit coupling, but for the values that name the coupling", "program": "dft", "known_error": "In our tests on 11 crystals to which it gave over 7 eV, G₀W₀ from r²SCAN missed the measured band gap by 0.45 eV on average and by up to 0.9, and was too wide in all five oxides and too narrow in three of four fluorides."}, "notes": ["For the gap with spin–orbit coupling, each band edge is moved as the coupling moves it in r²SCAN.", "Excitons absorb light below this gap: in our calculations on halides by 0.1 eV in a network with a narrow gap, as in PbI₂, and by 0.5 to 2.3 eV where the gap is wide or the complexes are separate, as in NaCl, LiF and Cs₂TiBr₆.", "The DFT code gives the quasiparticle levels, and our own scripts extrapolate them in plane waves and k-points and interpolate them onto a denser mesh of k-points."], "caution": "Some of these results are doubtful; see the notes after them.", "values": {"band_gap_eV": 8.53, "gap_type": "direct, or nearly so", "valence_top_at": "Γ", "conduction_bottom_at": "Γ", "least_direct_gap_eV": 8.53, "numerical_error_eV": 0.06, "quasiparticle_weight_at_valence_top": 0.8, "quasiparticle_weight_at_conduction_bottom": 0.84, "gap_between_the_same_states_in_r²SCAN_eV": 5.81, "gap_between_the_same_states_with_bare_exchange_eV": 14.7, "band_gap_with_spin_orbit_eV": 8.45, "least_direct_gap_with_spin_orbit_eV": 8.45}, "structure": {"cell": {"a": 10.306}, "sites": [["Cs", "8c", 0.25, 0.25, 0.25], ["Li", "4a", 0, 0, 0], ["Lu", "4b", 0.5, 0.5, 0.5], ["Cl", "24e", 0.2502, 0, 0]], "relaxed_in": "r²SCAN+rVV10", "starting_structure": "a calculated one from the Materials Project"}, "ground_state": {"method": "r²SCAN+rVV10", "program": "dft", "energy_above_hull_meV_per_atom": 0, "band_gap_eV": 5.78, "magnetic_order": "none"}, "notes_on_the_results": {"notes": ["G₀W₀ starts from r²SCAN without rVV10, whose gap on this structure is 5.81 eV.", "Other k-points, in another valley or along a flat band, lie so near an edge in energy that whether the gap is direct is too close to tell. Taken at face value, the valence band is 0.02 eV lower at X than at Γ.", "On 16 k-points, with the screening and the empty bands cut off at 100 eV, G₀W₀'s gap is an unconverged 8.25 eV. Extrapolating the mesh, from 8 and 16 points, changes that by +0.01 eV. Extrapolating the basis, by runs with harder PAW files and cutoffs of up to 260 eV on a coarser mesh, and by a remainder that is fitted to higher cutoffs in small cells, changes it by +0.27 eV. The numerical error is about ±0.06 eV, mostly from the basis."]}, "run_times": {"this_property": ["G₀W₀@r²SCAN quasiparticle energies with their ground state, 5 runs (10 atoms): from 12 s (4 k-points, 665 bands, 100 eV screening cutoff) to 51 s (4 k-points, 1,361 bands, 165 eV screening cutoff) on 4 vCPUs (AMD EPYC), summing to 2.1 min.", "G₀W₀@r²SCAN quasiparticle energies with their ground state (10 atoms, 4 k-points, 2,649 bands, 260 eV screening cutoff): 52 s on 16 vCPUs (Intel Xeon).", "r²SCAN+rVV10 single point with band energies (10 atoms, 4×4×4 k-mesh, bands at 1 k-point): 6 s on 4 vCPUs (AMD EPYC).", "r²SCAN single point, 2 runs (10 atoms): 6 s (4×4×4 k-mesh) and 6 s (5×5×5 k-mesh) on 4 vCPUs (AMD EPYC).", "r²SCAN single point with band energies, 2 runs (10 atoms, 4×4×4 k-mesh): 7 s (bands at 2 k-points) and 9 s (bands at 20 k-points) on 4 vCPUs (AMD EPYC).", "r²SCAN+SOC single point with band energies (10 atoms, 4×4×4 k-mesh, with a search for the band edges over many further k-points): 8 s on 16 vCPUs (Intel Xeon).", "Together these used 27 vCPU-minutes."]}}